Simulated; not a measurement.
{"formula": "ZnSnAsP", "space_group": "I2_12_12_1", "property": "point defect", "of": {"defect": "Al on Sn's site"}, "method": {"name": "r²SCAN supercell at one k-point, searched from several starting structures in PBEsol, corrected for its size, and set against HSE06's band edges", "program": "VASP 6.6.1, with our DFT code for the band edges and the permittivity, and pydefect 0.10.1 for the correction", "known_error": "Twenty-four acceptors' levels were 0.26 eV from measured ones on average, and mostly too deep; formation energies were 0.5 eV off for Schottky and Frenkel pairs, nearly all in halides, and a like calculation of neutral oxygen vacancies was 0.8 eV off."}, "notes": ["Charges from +1 to −1 were calculated, in a supercell of 48 atoms whose images lie 10.8 Å apart. There, at one mean-value k-point, away from Γ, VASP relaxed ten defect structures with PBEsol, and then, with r²SCAN, the best at each charge that the defect held. A relaxation stops, often at its first step in the second functional, once it is predicted to gain under 4 meV more in the first or 8 meV in the second, and that gain is counted. One that runs out of steps may have up to 50 meV left. The size correction (after Kumagai and Oba) uses a static permittivity of 14.1 to 14.3 by axis.", "Only the nearest neighbours are listed, so longer bonds may be left out."], "caution": "Some of these results are doubtful; see the notes after them.", "values": {"host_band_gap_eV": 1.14, "stable_charges": [0, -1], "transition_levels": [{"charges": "0/-1", "above_valence_band_eV": 0.02, "below_conduction_band_eV": 1.12, "kind": "shallow acceptor"}], "formation_energy_with_fermi_level_at_valence_band_top_eV": {"0": 0.72, "-1": 0.74}, "formation_energy_with_fermi_level_in_mid_gap_eV": 0.17, "growth_for_these_energies": {"favours_the_defect": "most", "chemical_potentials_from_elements_at_0_K_eV": {"Al": -1.09, "Sn": -0.1}, "in_equilibrium_with": ["the phases into which the crystal would decompose, in its place", "solid ZnSnP₂ from the Materials Project", "solid AlP from the Materials Project", "solid ZnP₂ from the Materials Project", "solid Zn₃P₂ from the Materials Project"]}}, "structure": {"cell": {"a": 5.737, "b": 5.766, "c": 11.557}, "sites": [["Zn", "4c", 0, 0.25, 0.1164], ["Sn", "4c", 0, 0.25, 0.6236], ["As", "4a", 0.779, 0, 0.25], ["P", "4b", 0.25, 0.0169, 0]], "relaxed_in": "r²SCAN", "starting_structure": "a calculated one, made by putting other elements into a structure from the Materials Project or the Crystallography Open Database and relaxing it with the learned potential PET-OMat"}, "ground_state": {"method": "r²SCAN", "program": "our DFT code", "energy_above_hull_meV_per_atom": 5, "magnetic_order": "none"}, "notes_on_the_results": {"notes": ["Aligned by the mean electrostatic potential, HSE06's valence-band top lies 0.22 eV below r²SCAN's, and its conduction-band bottom 0.17 eV above r²SCAN's, whose gap is 0.75 eV with the supercell's settings. These values leave out spin–orbit coupling, which narrows the ground state's gap by 0.06 eV. Unless it is said below, a deep level stays put while those edges move, so its depth changes by that edge's shift.", "The level (0/−1) is shallow: no deeper state of its hole was found by a search that began in PBEsol, and a hydrogen-like model with a calculated band mass of 0.3 free-electron masses binds it by roughly 0.021 eV.", "At a charge of −1, it has 2 P at 2.39 Å and 2 As at 2.46 Å, where Sn had 2 P at 2.54 Å and 2 As at 2.60 Å.", "These energies put the crystal 5 meV per atom above its competing phases of other formulas, which is within the functional's error, so it is taken as level with them, which narrows the chemical potentials' range or fixes them.", "With the Fermi level at the valence-band top, the formation energy is 1.53 eV at a charge of +1. By these runs that charge is never stable, and in a larger cell the defect may not keep it.", "With the Fermi level less than 0.39 eV below the conduction-band bottom its energy is below zero, so it would form until it had pushed the Fermi level back.", "The remaining notes are on the crystal's structure and ground state.", "At its size, the gap in r²SCAN is typically 20 to 40% too narrow, by our tests, and can be under half the real one."]}, "run_times": {"this_property": ["Our DFT code, r²SCAN single point (8 atoms, 48 k-points): 7 s on 4 vCPUs (AMD EPYC).", "Our DFT code, HSE06 single point with band energies (8 atoms, 75 k-points, bands at 1 k-point): 56 s on 16 vCPUs (AMD EPYC).", "Our DFT code, r²SCAN single point with band energies (8 atoms, 5×5×5 k-mesh, bands at 4 k-points): 12 s on 4 vCPUs (AMD EPYC).", "Our DFT code, r²SCAN DFPT Γ-point phonons, permittivity and Born charges with their ground state (8 atoms, 200 k-points, further k-points of its own for the field's response): 6.9 min on 16 vCPUs (AMD EPYC).", "pydefect, finite-size charge corrections, 9 runs: 2 to 5 s each on 4 vCPUs, summing to 27 s.", "Its runs, timed or not, include those on the perfect crystal, and any on an element, but not those behind its hull of competing phases."]}}